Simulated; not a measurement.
{"formula": "CaAl2Te4", "space_group": "P4/nbm", "property": "electronic permittivity and Born charges", "method": {"name": "HSE06 perturbation theory, with the ions held, on the structure from r²SCAN+rVV10", "program": "dft", "known_error": "In our tests of HSE06 on 19 crystals without moments, the electronic permittivity was typically 2% from the measured one, and at worst 35% too low."}, "notes": ["The indices and the reflectance, at normal incidence, hold well below the gap and above the vibrations, and the polarisability is by Clausius and Mossotti's relation. A single permittivity is a mean over directions, and the single index and the reflectance follow from the mean electronic permittivity. The principal indices are listed lowest first, and the birefringence is their spread.", "Tensors have x along a and y in the plane of a and b, and a Born tensor is that of the atom at its site's listed position, with a row for each direction of the field. An element's sites are numbered in the structure's order.", "The structure's stability wasn't tested in HSE06.", "The values leave out spin–orbit coupling.", "The remaining notes are on the crystal's structure and ground state.", "The gap in r²SCAN+rVV10 is typically 20 to 30% too narrow, by our tests.", "With spin–orbit coupling a gap in r²SCAN+rVV10 is usually too narrow, so it needn't be nearer the real one than the gap without."], "structure": {"origin_choice": 2, "cell": {"a": 8.08, "c": 6.703}, "sites": [["Ca", "2a", 0.25, 0.25, 0], ["Al", "2c", 0.75, 0.25, 0], ["Al", "2d", 0.75, 0.25, 0.5], ["Te", "8m", 0.0725, 0.9275, 0.2474]], "relaxed_in": "r²SCAN+rVV10", "starting_structure": "a calculated one, made by putting other elements into a structure from the Materials Project or the Crystallography Open Database and relaxing it with the learned potential PET-OMat"}, "values": {"electronic_permittivity": 7.08, "refractive_index": 2.66, "principal_refractive_indices": [2.568, 2.568, 2.84], "birefringence": 0.272, "reflectance_below_the_gap": 0.206, "electronic_polarisability_Å3_per_formula_unit": 35.0, "electronic_permittivity_tensor": [[6.59, 0, 0], [0, 6.59, 0], [0, 0, 8.06]], "born_charges_e": [{"site": "Ca", "mean": 2.67, "tensor": [[3.06, 0, 0], [0, 3.06, 0], [0, 0, 1.88]]}, {"site": "Al1", "mean": 2.31, "tensor": [[2.12, 0, 0], [0, 2.12, 0], [0, 0, 2.7]]}, {"site": "Al2", "mean": 2.79, "tensor": [[2.21, 0, 0], [0, 2.21, 0], [0, 0, 3.96]]}, {"site": "Te", "mean": -1.94, "tensor": [[-1.85, 0.21, -0.23], [0.21, -1.85, 0.23], [-0.19, 0.19, -2.13]]}]}, "ground_state": {"method": "r²SCAN+rVV10", "program": "dft", "energy_above_hull_meV_per_atom": 7, "magnetic_order": "none"}, "run_times": {"this_property": ["HSE06 single point (14 atoms, 3×3×3 k-mesh): 18 s on 16 vCPUs (AMD EPYC).", "HSE06 DFPT permittivity and Born charges with their ground state (14 atoms, 3×3×3 k-mesh, further k-points of its own for the field's response): 1.7 min on 32 vCPUs (AMD EPYC).", "Together these used 59 vCPU-minutes."]}}